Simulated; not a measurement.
{"formula": "LaNi5P3", "space_group": "Cmcm", "property": "orbital make-up of the electronic states", "method": {"name": "r²SCAN, with Löwdin's projections of the states", "program": "our DFT code", "known_error": "In our tests on 61 crystals, our DFT code and VASP agreed within 0.05 eV on a centre and 1 point on a share nine times in ten, but another choice of orbitals often changes a share by 10 to 60% of itself, and typically moves a centre by 0.1 eV, or by 0.3 for an early metal's d and 0.7 for a metal's p."}, "notes": ["Our DFT code projects the states on free atoms' orbitals, made orthogonal by Löwdin's method, and our own script averages over energy, so counts and shares are approximate.", "A shell's centre is the mean energy of the middle 80% of its filled states, over all its element's atoms, and its marks are the means around their 10% and 90% points. Its count includes its share of the bonds, so a formally empty shell has one too.", "Energies are from the Fermi level, and states are counted down to −12 eV, or −17 for La 5d and P 3p. A shell may have gaps between its marks, so its centre is a mean and needn't be a level. Weight in a distant band can pull a mark far out, and the centre too.", "Densities of states are of both spins, and are converged to about 5%, except beside narrow peaks and in dips. Those at the Fermi level are averaged over about 0.1 eV, so beside a steep edge they take in its tail.", "The rest of the states lies in shells that aren't named, such as most elements' outer s, or in no orbital, as between the atoms. Most metals' empty p shells aren't projected on, so their neighbours' counts and shares take in part of that weight.", "The d shell of La is wide enough to take in part of the neighbours' states, so its weight in the filled states and at the Fermi level can be too high.", "The f shell of La is empty in the free atom, so its count is mixed in from other states, and its weight in the filled states and at the Fermi level depends much on the projection."], "structure": {"cell": {"a": 3.617, "b": 11.627, "c": 11.446}, "sites": [["La", "4c", 0, 0.1632, 0.25], ["Ni", "4a", 0, 0, 0], ["Ni", "8f", 0, 0.1982, 0.5682], ["Ni", "8f", 0, 0.4501, 0.1453], ["P", "4c", 0, 0.8845, 0.25], ["P", "8f", 0, 0.3815, 0.5374]], "relaxed_in": "r²SCAN", "starting_structure": "a measured one from the Crystallography Open Database"}, "values": {"filled_shells": {"La 5d": {"electrons_per_atom": 2.3, "centre_eV": -3.35, "lower_mark_eV": null, "upper_mark_eV": -0.5}, "La 4f": {"electrons_per_atom": 0.2, "centre_eV": -2.16, "lower_mark_eV": -5.6, "upper_mark_eV": -0.2}, "Ni 3d": {"electrons_per_atom": 8.9, "centre_eV": -2.44, "lower_mark_eV": -4.7, "upper_mark_eV": -1.0}, "P 3p": {"electrons_per_atom": 3.8, "centre_eV": -5.12, "lower_mark_eV": -7.3, "upper_mark_eV": -1.7}}, "states_at_the_fermi_level_per_eV_per_atom": 0.64, "mean_states_per_eV_per_atom_in_ranges_from_the_fermi_level": {"−1.5 to 0 eV": 0.79, "−0.3 to 0 eV": 0.65, "0 to 0.3 eV": 0.49, "0 to 1.5 eV": 0.41}, "shares_at_the_fermi_level_percent": {"Ni 3d": 61, "P 3p": 19, "La 5d": 12, "La 4f": 2, "the rest": 6}, "states_at_the_fermi_level_per_eV_per_atom_of_its_element": {"La 5d": 0.66, "La 4f": 0.12, "Ni 3d": 0.7, "P 3p": 0.37}}, "ground_state": {"method": "r²SCAN", "program": "our DFT code", "energy_above_hull_meV_per_atom": 0, "magnetic_order": "none"}, "notes_on_the_results": {"notes": ["Part of La 5d lies far down, among the s bands, which pull its lower mark down to −9.5 eV, so that isn't given as a value.", "Within 1.5 eV of the Fermi level the density of states, per eV and atom and averaged over about 0.1 eV, is highest (1.61) at the lower end of that range. Within 1.5 eV of the Fermi level it is lowest (0.31) at +1.40 eV."]}, "run_times": {"this_property": ["Our DFT code, r²SCAN single point with density of states (18 atoms, 300 k-points, 2,166-point k-mesh for the density of states): 96 s on 16 vCPUs (AMD EPYC)."]}}